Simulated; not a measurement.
{"formula": "La4GeTe3", "space_group": "I4/mmm", "property": "band gap", "method": {"name": "HSE06, without phonons or spin–orbit coupling, but for the values that name the coupling", "program": "dft", "known_error": "In our tests HSE06 closed several narrow gaps, of up to 0.3 eV, and an optical one of 0.75 eV. A zero can also be false where the real crystal has a lower symmetry."}, "notes": ["The calculation keeps the crystal's symmetry, so it could miss a gap that needs orbitals or charges to order, or atoms to pair."], "values": {"band_gap_eV": 0.0, "band_gap_with_spin_orbit_eV": 0.0}, "structure": {"cell": {"a": 6.417, "c": 12.852}, "sites": [["La", "4c", 0, 0.5, 0], ["La", "4e", 0, 0, 0.2365], ["Ge", "2a", 0, 0, 0], ["Te", "2b", 0, 0, 0.5], ["Te", "4d", 0, 0.5, 0.25]], "relaxed_in": "r²SCAN+rVV10", "starting_structure": "a calculated one from the Alexandria database"}, "ground_state": {"method": "r²SCAN+rVV10", "program": "dft", "energy_above_hull_meV_per_atom": 23, "band_gap_eV": 0.0, "band_gap_with_spin_orbit_eV": 0.0, "magnetic_order": "none"}, "notes_on_the_results": {"notes": ["When HSE06 is made self-consistent with spin–orbit coupling, there is still no gap.", "The remaining notes are on the crystal's structure and ground state.", "Another structure of this formula, one from OQMD in space group Cmmm, lies 20 meV per atom below the crystal."]}, "run_times": {"this_property": ["HSE06 single point with band energies (8 atoms, 75 k-points, bands at 9 k-points): 27 s on 16 vCPUs (AMD EPYC).", "r²SCAN+SOC single point with band energies (8 atoms, 5×5×5 k-mesh, with a search for the band edges over many further k-points): 17 s on 16 vCPUs (AMD EPYC).", "HSE06+SOC single point with band energies (8 atoms, 75 k-points, bands at 4 k-points): 1.9 min on 32 vCPUs (AMD EPYC).", "r²SCAN single point, 2 runs (8 atoms): 7 s (32 k-points) and 18 s (392 k-points) on 4 vCPUs (AMD EPYC).", "r²SCAN single point with band energies (8 atoms, 200 k-points, bands at 90 k-points): 11 s on 16 vCPUs (AMD EPYC).", "Together these used 77 vCPU-minutes."]}}